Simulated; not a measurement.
{"formula": "C11H10CuN4O5", "space_group": "P-1", "property": "band gap", "method": {"name": "HSE06, without phonons or spin–orbit coupling", "program": "dft", "known_error": "In our tests on nine magnetic oxides of copper, HSE06's gap was always wider than the measured one, by 1.4 eV on average."}, "notes": ["Excitations within a partly filled d shell can absorb light far below this gap.", "Coordinates of k are in the reciprocal axes of the conventional cell.", "The remaining notes are on the crystal's structure and ground state.", "r²SCAN binds monovalent Cu in oxides too weakly against divalent Cu and the metal, by about 0.1 eV for each Cu atom in our test against measurement. So it makes Cu₂O unstable against CuO and Cu, though the real one is stable.", "r²SCAN+rVV10 can choose the wrong magnetic order, or give one to a crystal that really has none."], "caution": "The crystal's structure or ground state is in some doubt; see the notes after the results.", "values": {"band_gap_eV": 3.67, "gap_type": "indirect, but nearly direct", "valence_top_at": "zone-boundary point k = (0.5, 0, 0)", "conduction_bottom_at": "zone-boundary point k = (0.5, 0, −0.5)", "least_direct_gap_eV": 3.69, "least_direct_gap_at": "zone-boundary point k = (0.5, 0, −0.5)", "sizes_of_the_largest_moments_within_atomic_spheres_μB": {"Cu": 0.73}}, "structure": {"cell": {"a": 7.25, "b": 7.845, "c": 11.407, "alpha": 80.35, "beta": 88.65, "gamma": 63.17}, "sites": [["Cu", "2i", 0.084, 0.1346, 0.2708], ["C", "2i", 0.0049, 0.8635, 0.1789], ["C", "2i", 0.1006, 0.2411, 0.8373], ["C", "2i", 0.1758, 0.8774, 0.1074], ["C", "2i", 0.1864, 0.3717, 0.3891], ["C", "2i", 0.1866, 0.0232, 0.6591], ["C", "2i", 0.2104, 0.8922, 0.5709], ["C", "2i", 0.2557, 0.2321, 0.7604], ["C", "2i", 0.2657, 0.4925, 0.4136], ["C", "2i", 0.2995, 0.1241, 0.6691], ["C", "2i", 0.3643, 0.3232, 0.2172], ["C", "2i", 0.4052, 0.5149, 0.3352], ["O", "2i", 0.1031, 0.7978, 0.5927], ["O", "2i", 0.162, 0.6144, 0.8596], ["O", "2i", 0.2396, 0.7873, 0.0239], ["O", "2i", 0.2451, 0.9867, 0.1411], ["O", "2i", 0.3239, 0.8811, 0.4875], ["N", "2i", 0.0419, 0.0314, 0.7347], ["N", "2i", 0.2317, 0.287, 0.2923], ["N", "2i", 0.4052, 0.2502, 0.117], ["N", "2i", 0.4573, 0.4309, 0.2398], ["H", "2i", 0.0643, 0.3279, 0.9069], ["H", "2i", 0.0826, 0.338, 0.4469], ["H", "2i", 0.1672, 0.6641, 0.9318], ["H", "2i", 0.2255, 0.5646, 0.49], ["H", "2i", 0.2966, 0.5915, 0.8269], ["H", "2i", 0.3426, 0.3094, 0.7737], ["H", "2i", 0.3574, 0.1509, 0.1045], ["H", "2i", 0.4201, 0.114, 0.6083], ["H", "2i", 0.4788, 0.6031, 0.3516], ["H", "2i", 0.5188, 0.2595, 0.0664]], "relaxed_in": "r²SCAN+rVV10", "starting_structure": "a measured one from the Crystallography Open Database"}, "ground_state": {"method": "r²SCAN+rVV10", "program": "dft", "energy_above_hull_meV_per_atom": 182, "band_gap_eV": 1.79, "magnetic_order": "antiferromagnetic", "kind_of_order_is_decided_in_this_method": false}, "notes_on_the_results": {"notes": ["At their nearest, the two edges' k-points lie 0.28 Å⁻¹ apart.", "The remaining notes are on the crystal's structure and ground state.", "Its volume ends 6% smaller than in the measured structure from which it began. The calculation leaves out thermal and zero-point expansion.", "The magnetic order is undecided, since the lowest states are too close to rank with confidence.", "The gap depends on the order: in r²SCAN+rVV10 and on the same k-points, another state, with a net moment of 1.0 μB per formula unit, has a gap that is 0.05 eV narrower."]}, "run_times": {"this_property": ["HSE06 single point with band energies (62 atoms, 18 k-points, bands at 6 k-points, spin-polarised): 2.6 min on 32 vCPUs (Intel Xeon)."]}}